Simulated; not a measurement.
{"formula": "Mo0.5Ta0.5B", "space_group": "Cmcm", "property": "random alloy", "of": {"alloy": "Mo1-xTaxB", "x": 0.5}, "method": {"name": "r²SCAN on a special quasirandom cell of 60 atoms, at 0 K and without the entropy of mixing", "program": "The DFT code, and icet 4.0 for the arrangement", "known_error": "We have no test on such alloys, and in our tests on eight alloys of two metals, the mixing energy missed the measured or fitted one by 17 meV per atom on average, and by 48 in Cu–Au."}, "notes": ["Neither end member was found to have moments, and the cell was calculated without spin.", "The formation energy is relative to bcc Ta, bcc Mo and α-rhombohedral B."], "structure": {"cell": {"a": 3.223, "b": 8.575, "c": 3.115}, "sites": [[{"Mo": 0.5, "Ta": 0.5}, "4c", 0, 0.1449, 0.25], ["B", "4c", 0, 0.4402, 0.25]], "relaxed_in": "r²SCAN", "starting_structure": "one between the relaxed MoB and TaB, both begun in the structure of MoB, which is a calculated one from the Materials Project"}, "values": {"mixing_energy_meV_per_atom": 1.9, "interaction_parameter_eV_per_shared_site": 0.015, "formation_energy_eV_per_atom": -0.697, "density_g_per_cm3": 11.52, "volume_Å3_per_atom": 10.76, "volume_above_vegards_law_percent": 0.0}, "ground_state": {"method": "r²SCAN", "program": "dft", "energy_above_hull_meV_per_atom": 13}, "notes_on_the_results": {"notes": ["Among measured and predicted phases the hull is of TaMoB2 (Amm2), and lies 11 meV per atom below the end members in this structure, from which the mixing energy is taken.", "The mixing energy takes the end members on the cell's own k-points, and would be 1.8 meV per atom with them on their usual meshes. In our tests on small cells of metals, the k-points left errors of up to 4 meV per atom in the mixing energy.", "The structure is the supercell's average, in MoB's symmetry, and the atoms lie up to 0.04 Å from its sites. A learned potential took the relaxation's first steps, and DFT finished it.", "The crystal lies 13 meV per atom above another structure of this formula, one from the Materials Project in space group Amm2. That structure has a formation energy of −0.710 eV per atom and 10.8 Å³ per atom, and is listed with 4 atoms in its primitive cell. On its own mesh of k-points, that structure's gap is zero in r²SCAN."]}, "run_times": {"this_property": ["r²SCAN single point, 4 runs (4 atoms): from 5 s (200 k-points, spin-polarised) to 6 s (768 k-points, light settings) on 4 vCPUs (AMD EPYC), summing to 22 s.", "r²SCAN relaxation (4 atoms, 864 k-points, 7 steps): 8 s on 4 vCPUs (AMD EPYC).", "r²SCAN relaxation (4 atoms, 5,400 k-points, 7 steps): 11 s on 16 vCPUs (AMD EPYC).", "r²SCAN single point with band energies (4 atoms, 1,080 k-points, bands at 807 k-points): 6 s on 4 vCPUs (AMD EPYC).", "The learned potential PET-MAD, first guess at the structure, which DFT may not use (4 atoms): 11 s on 4 vCPUs (AMD EPYC).", "r²SCAN single point, 6 runs (4 atoms): from 6 s (672 k-points, light settings) to 24 s (2,250 k-points) on 4 vCPUs (AMD EPYC), summing to 77 s.", "r²SCAN single point (60 atoms, 150 k-points): 2.5 min on 16 vCPUs (AMD EPYC).", "r²SCAN relaxation (4 atoms, 864 k-points, 4 steps): 10 s on 4 vCPUs (AMD EPYC).", "r²SCAN relaxation, 2 runs: 13 s (4 atoms, 4,480 k-points, 6 steps) and 1.9 min (60 atoms, 80 k-points, 5 steps) on 16 vCPUs (AMD EPYC).", "r²SCAN single point with band energies (4 atoms, 972 k-points, bands at 704 k-points): 12 s on 4 vCPUs (AMD EPYC).", "The learned potential PET-MAD, relaxations of the shaken end members, with the choice of their supercell (60 atoms): 32 s on 4 vCPUs (AMD EPYC).", "icet and the learned potential PET-MAD, search for a special quasirandom structure, and its relaxation to start DFT from (60 atoms): 26 s on 4 vCPUs (AMD EPYC).", "Together these used 91 vCPU-minutes.", "Its runs, timed or not, include those on its pure end members."]}}